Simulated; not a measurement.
{"material": "amorphous C₅₇Si₂₂H₂₁ at 2.175 g/cm³", "nominal_atomic_percent": {"C": 57.0, "H": 21.0, "Si": 22.0}, "how_its_cells_were_made": "Learned potentials (NEPs) cooled 6 melts of about 114 atoms (starting temperature 3800 to 4000 K) at 8.4 to 35 K/ps, at the stated density. Of several coolings of each, the amorphous one of lowest energy was annealed by the learned potential PET-MAD. The amorphous ones were 4 from NEP89. VASP, in r²SCAN+rVV10 without spin, then relaxed each glass's atoms at 0 K. Springs hindered gas molecules from forming while it was hot. The density is an input. So fast a quench leaves far more dangling bonds than a real film has, and the composition may really crystallise or unmix.", "cell": "Number 1 of 4. One cell's values scatter about the glass's.", "atoms_in_the_cell": {"C": 65, "H": 24, "Si": 25}, "structure": {"method": "A learned potential's quench, last relaxed in r²SCAN+rVV10 by our DFT code.", "cubic_cell_side_angstrom": 10.479, "positions_angstrom": {"C": [[5.24, 10.21, 3.07], [0.74, 5.63, 4.47], [3.03, 7.84, 2.77], [0.73, 1.36, 5.86], [5.07, 5.73, 0.84], [7.83, 8.96, 4.99], [8.63, 5.57, 6.56], [7.95, 8.17, 7.4], [8.94, 4.15, 6.18], [4.52, 5.51, 9.91], [6.43, 0.08, 10.09], [8.45, 1.2, 0.6], [0.54, 2.2, 4.68], [7.9, 6.89, 2.97], [8.83, 5.93, 7.9], [2.22, 3.8, 7.03], [4.3, 4.91, 5.09], [7.74, 3.13, 8.21], [3.74, 6.42, 9.28], [1.16, 4.48, 7.55], [9.62, 5.12, 8.94], [8.89, 7.63, 9.63], [8.65, 9.09, 9.86], [3.76, 9.72, 6.62], [8.3, 1.11, 3.63], [10.29, 7.48, 2.26], [6.36, 3.17, 7.31], [5.29, 4.45, 9.21], [8.81, 4.48, 10.09], [10.27, 0.21, 6.04], [3.65, 9.34, 5.39], [7.24, 0.36, 0.86], [7.35, 9.67, 9.29], [4.35, 9.87, 7.84], [9.7, 9.79, 10.35], [2.42, 0.68, 1.44], [10.38, 3.96, 8.28], [6.55, 3.37, 5.78], [6.68, 7.66, 2.62], [8.49, 7.21, 8.28], [3.19, 1.49, 8.46], [5.11, 0.61, 9.89], [3.64, 1.96, 5.09], [4.25, 0.48, 8.7], [7.66, 6.02, 4.26], [7.72, 3.84, 5.29], [9.08, 8.73, 4.1], [5.27, 4.12, 7.87], [9.15, 3.29, 7.45], [7.59, 3.87, 9.52], [1.01, 10.18, 3.28], [2.84, 2.29, 9.53], [6.39, 4.12, 10.1], [7.29, 9.32, 7.95], [9.11, 7.83, 3.11], [9.24, 4.3, 3.24], [8.14, 6.52, 5.63], [6.09, 4.56, 1.04], [7.92, 7.86, 6.02], [3.35, 6.41, 7.86], [4.18, 5.96, 4.27], [9.66, 0.67, 0.29], [8.02, 4.59, 4.03], [2.29, 0.59, 3.02], [2.55, 9.71, 0.94]], "H": [[7.76, 2.08, 8.54], [10.24, 10.29, 7.07], [8.53, 5.2, 0.38], [8.31, 7.07, 10.39], [9.48, 3.77, 0.11], [8.18, 2.15, 3.95], [8.38, 2.25, 0.92], [2.5, 9.61, 10.33], [8.14, 6.18, 2.17], [9.91, 7.43, 1.24], [6.57, 6.04, 4.4], [9.44, 2.28, 7.14], [0.16, 9.26, 10.42], [5.09, 9.11, 8.08], [5.95, 2.16, 7.44], [7.65, 9.85, 1.14], [6.64, 9.86, 7.29], [7.54, 1.04, 6.28], [3.7, 7.33, 7.38], [9.18, 3.42, 2.59], [3.43, 7.3, 9.85], [2.65, 5.52, 1.26], [6.98, 4.86, 1.59], [2.38, 3.46, 2.93]], "Si": [[3.31, 7.62, 4.59], [3.91, 1.7, 0.58], [1.2, 7.1, 5.42], [5.39, 3.0, 2.15], [1.19, 3.23, 9.82], [8.38, 0.28, 5.34], [6.21, 8.81, 3.91], [10.35, 4.09, 4.84], [1.42, 8.66, 2.19], [3.84, 4.83, 6.92], [0.11, 5.63, 2.78], [0.28, 9.29, 4.8], [4.99, 3.25, 4.63], [2.22, 2.31, 3.86], [0.17, 6.61, 9.58], [3.82, 0.29, 4.15], [4.16, 9.03, 1.79], [5.85, 7.56, 1.0], [1.46, 6.39, 7.63], [6.63, 0.97, 2.51], [0.68, 1.59, 1.0], [10.2, 1.21, 3.17], [4.0, 6.26, 2.39], [1.24, 5.2, 0.73], [2.44, 1.94, 6.69]]}}, "density": {"method": "It's an input.", "g_per_cm3": 2.18}, "pressure": {"method": "The static pressure at that density, in r²SCAN+rVV10 by our DFT code.", "known_error": "It was within 1.5 GPa of VASP's in 19 films. It depends on the quench, and isn't a prediction of a deposited film's stress.", "gpa": -3.9}, "thermal_conductivity": {"method": "Calculated by the harmonic theory of Allen and Feldman, in r²SCAN+rVV10 without spin, by our plane-wave PAW DFT code. That relaxed the cell's atoms again at its volume, to 0.003 eV/Å, and found its force constants by perturbation theory, at 500 eV and the k-point (¼, ¼, ¼). They were interpolated to 4×4×4 wavevectors. The long-ranged forces of the Born charges are left out in this cell, where the filled and empty levels at that k-point, which may be a defect's, lie within 0.5 eV, and the levels there are smeared by 0.05 eV. A mode's diffusivity sums its couplings to the others by the heat flux, and we gave that sum's delta function a Gaussian's standard deviation of 2 meV, which is four spacings of the lower half of the modes. The modes have Bose–Einstein statistics, and the structure is frozen at every temperature. Anharmonicity, the long free paths of sound waves, any electrons' heat and a film's interfaces are left out.", "known_error": "It failed its check, and can read far too low. For 17 films of silicon nitride, silicon and carbon at room temperature, it gave a median 0.7 of the measured value, and 0.4 to 1.0 for eight in ten. It told them apart no better than one constant does. Hydrogenated silicon came out at a third of the measured value, and a bulk diamond-like carbon at under a tenth. Three carbon films read 0.8 to 1.5 at room temperature, and 0.4 to 0.9 at 100 K.", "cautions": ["Some of these results are doubtful; see the notes after them."], "at_300_k_w_per_m_k": 0.833, "along_x_y_and_z_at_300_k_w_per_m_k": [0.861, 0.734, 0.904], "by_temperature_w_per_m_k": {"100 K": 0.354, "150 K": 0.541, "200 K": 0.674, "250 K": 0.767, "300 K": 0.833, "400 K": 0.916, "500 K": 0.963, "600 K": 0.993}, "notes_on_the_results": {"cautions": ["In this cell, halving or doubling the Gaussian changes the value at 100 K by 15%."]}}, "notes_on_the_results": {"remarks": ["2 of the 6 melts ended with crystallites or stacked layers, and are left out."]}, "run_times": ["r²SCAN+rVV10 relaxation, perturbation theory and Allen–Feldman sums in our DFT code (114 atoms): 533 s on 16 vCPUs (AMD EPYC)."]}